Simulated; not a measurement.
{"material": "amorphous SiO₂/largely crystalline HfO₂ with an oxide layer of 75% Sm and 25% Al", "family": "dipole layers between amorphous silica and largely crystalline hafnia", "design": {"dopant": "Sm", "codopant": "Al", "share": 25}, "added_cations_1e14_per_cm2": {"Al": 1.81, "Sm": 5.44}, "method": "Learned potentials made this structure. NEP89 quenched the two films, and PET-MAD relaxed them, and then, with every mass set to 25 u, melted the middle of the stack at 5000 K, held it at 3200 K for 4.5 ps, cooled it to 1400 K in 9 ps and then to 100 K, and relaxed it. r²SCAN in our DFT code at 500 eV (PAW, Γ point, dipole correction) then relaxed it for up to 12 steps, towards 0.12 eV/Å. Atoms tagged 0 stayed where the potentials put them, and those tagged 2 moved as one body. The undoped stacks' and crystalline oxides' values were calculated beforehand in our DFT code, with the same PAW files. A threshold shift is the vacuum step of a blank, which is the same stack with a layer of HfO₂, less this stack's. The learned potential is poor for open 4f shells, so it melted Y in place of Sm, and only the DFT relaxation tells the two apart. There Sm is trivalent, with its 4f electrons held in the core, so their levels are left out of the gap.", "check_against_measurements": "This method missed its check: for six elements, differences between mean shifts were 0.32 V off, where 0.25 was allowed and predicting no change gives 0.44. That supports a large change's direction, and not its size. The other quantities are unchecked. Measured with Al alone, in other stacks: +40 mV for each 10¹⁴/cm² (Suarez-Segovia et al., IEEE Electron Device Letters), and +0.12 V for 0.56 nm of its oxide (Zheng et al., IEEE Transactions on Electron Devices, 2022). No measured shift was compared for Sm.", "limits": "There is no silicon channel, gate metal or fixed charge, and the layer was put at the interface by hand. The potentials have no explicit long-range electrostatics. PET-MAD's energies favour large dipoles more than r²SCAN's do, so it probably exaggerates differences between layers. The slab's free faces can set its gap. The melt's height is fixed by an assumed volume for each oxide, which the added thickness mostly repeats.", "note": "This is one small glass. Its step scatters from glass to glass by 0.6 to 1.2 V, depending on the layer, so only the mean of many is a prediction. A state's shares are as our DFT code divides it among the atoms, and another division would give other shares.", "caution": "Some of these results are doubtful; see the notes after them.", "zero_of_the_shifts": "The blank only adds HfO₂ to HfO₂, which should shift nothing, yet its vacuum step lies 0.26 ± 0.05 V from that of the stack with no layer, for an unknown cause. So the zero of these shifts is unsure by about that much, and those from the blank were mostly more negative than the measured ones.", "threshold_shift_of_all_cells_V": {"mean": -0.41, "standard_error": 0.08, "cells": 128, "mean_from_the_stack_with_no_layer": -0.145}, "r2SCAN": {"vacuum_step_hafnia_less_silica_eV": -1.931, "slab_gap_eV": 3.67, "highest_filled_state_shares": {"O": 0.95, "Si": 0.03, "Hf": 0.0, "Sm": 0.02, "Al": 0.0}, "lowest_empty_state_shares": {"O": 0.47, "Si": 0.01, "Hf": 0.45, "Sm": 0.06, "Al": 0.0}, "threshold_shift_V": 0.255, "largest_force_left_eV_per_angstrom": 0.363, "dopants": {"Al": {"effective_coordination_number": 3.9, "oxygen_bond_angstrom": 1.75, "share_of_its_oxygens_on_Si": 0.75, "share_of_its_oxygens_on_Hf": 0.12}, "Sm": {"effective_coordination_number": 5.55, "oxygen_bond_angstrom": 2.347, "share_of_its_oxygens_on_Si": 0.46, "share_of_its_oxygens_on_Hf": 0.54}}, "Si_O_Si_bridges": 40, "oxygens_on_one_Si": 16, "O_O_bonds": 0}, "structure_from_the_learned_potentials": {"cell_angstrom": [10.5, 10.5, 29.0], "elements": "O O O O Si O O Si Si Si O O Si O O O O Si Si O O O O O Si Si O Si O O O O O Si Si Si O Si Si Si Si O O O O O O Si O O O O O O O O O O Si Si Si O O Si O O Si O O O Si O O O Hf O O Hf O O O Hf O O Hf O Hf Hf O O O O Hf Hf Hf O O O Hf Hf O O O O O O O Hf Hf Hf Hf O O Hf Hf O O O O Hf O O Hf Hf O Hf O Hf O O O Hf O O O O O O Hf O O O O O Sm O O O Al O Al O O O Sm Sm Sm O Sm Sm O O O O", "tags": "01001011111001110110111010011010100000000111001001101010000100000110111021211212122221222112111221122222221111111222111112112112121212122222121111111111111111111111", "positions_angstrom": [[6.782, 2.084, 7.416], [10.011, 7.214, 12.579], [2.41, 1.189, 8.213], [6.141, 0.869, 5.176], [0.643, 6.048, 12.255], [6.708, 7.78, 6.445], [5.646, 6.55, 16.24], [10.445, 2.094, 10.849], [10.236, 5.12, 9.713], [6.904, 5.723, 15.686], [2.394, 3.266, 12.529], [4.824, 8.987, 5.297], [7.979, 6.825, 6.863], [4.801, 2.251, 11.883], [4.871, 5.989, 9.857], [0.893, 5.835, 10.672], [10.348, 5.186, 8.098], [2.387, 0.468, 9.664], [8.334, 7.504, 9.761], [9.706, 1.882, 7.819], [1.366, 1.366, 10.555], [8.221, 1.083, 14.468], [8.911, 5.994, 10.176], [5.014, 4.557, 7.613], [5.151, 0.91, 11.044], [10.426, 5.354, 6.483], [1.465, 5.712, 6.031], [1.967, 6.808, 14.731], [2.017, 9.416, 9.312], [2.702, 5.34, 8.309], [10.216, 3.571, 10.203], [10.083, 3.88, 5.926], [10.15, 2.162, 12.454], [9.359, 0.531, 8.653], [7.016, 2.098, 5.803], [4.957, 0.007, 5.904], [5.346, 5.989, 5.355], [6.513, 0.741, 8.273], [1.21, 9.049, 7.937], [5.143, 7.518, 5.964], [9.977, 2.309, 6.272], [9.307, 8.599, 10.568], [9.813, 9.784, 13.079], [2.79, 10.013, 16.382], [9.336, 6.486, 5.987], [7.905, 10.429, 8.292], [3.755, 0.35, 10.455], [2.366, 6.455, 7.182], [0.948, 1.643, 5.937], [9.578, 9.368, 19.8], [6.083, 1.213, 9.742], [7.331, 5.355, 7.052], [7.73, 8.334, 12.786], [8.602, 1.874, 5.463], [3.71, 3.676, 9.978], [1.222, 7.476, 7.727], [6.362, 3.542, 5.403], [3.753, 7.246, 6.828], [2.174, 0.802, 6.617], [5.264, 5.98, 11.469], [5.979, 4.816, 6.333], [10.334, 9.829, 8.212], [5.356, 10.391, 7.502], [4.13, 4.898, 8.93], [1.809, 9.721, 6.589], [4.315, 4.892, 12.209], [3.736, 3.492, 11.645], [3.577, 0.885, 5.797], [9.382, 1.039, 10.192], [6.778, 5.489, 11.696], [9.259, 8.598, 12.177], [8.545, 7.534, 8.182], [7.705, 5.515, 21.997], [5.848, 6.878, 20.116], [2.453, 6.634, 22.294], [0.74, 1.547, 18.136], [2.195, 4.047, 19.288], [9.455, 1.382, 22.295], [2.468, 1.653, 20.126], [7.703, 8.041, 21.805], [7.24, 4.74, 17.025], [4.203, 4.05, 23.394], [4.195, 2.794, 21.811], [5.953, 8.007, 23.757], [2.453, 1.385, 22.295], [9.716, 3.866, 15.842], [5.955, 6.632, 22.289], [4.202, 9.299, 23.392], [2.456, 5.2, 23.824], [2.434, 9.422, 19.855], [0.8, 9.55, 17.934], [0.7, 8.04, 21.808], [0.665, 2.847, 19.677], [2.525, 0.313, 18.428], [4.176, 3.113, 19.534], [5.956, 5.198, 23.817], [0.701, 2.791, 21.813], [7.658, 9.75, 18.257], [0.881, 9.798, 15.788], [5.954, 1.383, 22.294], [9.454, 2.755, 23.765], [2.451, 8.007, 23.763], [5.953, 10.447, 23.82], [2.454, 10.449, 23.821], [4.203, 0.268, 22.002], [7.703, 2.791, 21.81], [3.359, 7.528, 15.078], [7.794, 8.227, 19.72], [7.789, 2.976, 19.669], [0.7, 8.012, 19.641], [4.174, 8.291, 19.798], [0.661, 1.06, 14.72], [5.868, 10.26, 11.91], [0.703, 9.296, 23.392], [7.704, 9.295, 23.39], [9.454, 10.445, 23.822], [0.622, 6.734, 18.06], [4.381, 9.658, 18.204], [2.48, 6.888, 20.12], [6.003, 0.346, 18.632], [9.476, 6.928, 20.221], [7.704, 0.266, 22.003], [5.884, 5.805, 18.344], [4.397, 8.524, 16.386], [9.453, 8.004, 23.76], [9.512, 0.195, 18.327], [4.164, 7.186, 18.052], [7.705, 4.049, 23.39], [4.348, 4.48, 18.032], [9.452, 5.198, 23.819], [6.032, 1.675, 20.142], [0.704, 4.047, 23.397], [4.254, 1.64, 18.208], [5.952, 2.758, 23.762], [9.434, 10.042, 16.345], [0.704, 0.264, 22.002], [0.706, 5.513, 22.003], [2.452, 2.758, 23.767], [9.456, 6.632, 22.29], [4.195, 8.043, 21.808], [9.396, 1.582, 20.111], [4.203, 5.517, 22.002], [5.932, 9.568, 15.848], [6.196, 4.183, 19.634], [8.224, 5.711, 13.091], [7.664, 1.824, 17.951], [5.051, 7.433, 12.142], [6.88, 7.969, 10.186], [9.756, 0.938, 13.626], [9.496, 4.006, 19.081], [6.234, 8.59, 11.687], [6.947, 4.554, 14.557], [5.972, 9.421, 20.073], [8.11, 6.756, 15.27], [1.02, 3.427, 14.163], [7.825, 9.358, 15.005], [9.397, 5.589, 17.416], [1.798, 5.413, 15.591], [7.916, 2.822, 15.804], [2.516, 5.666, 17.835], [1.922, 6.44, 13.135], [10.324, 4.828, 12.958], [0.835, 7.957, 15.081], [7.691, 6.902, 18.233]]}, "structure_after_r2SCAN": {"cell_angstrom": [10.5, 10.5, 29.0], "elements": "O O O O Si O O Si Si Si O O Si O O O O Si Si O O O O O Si Si O Si O O O O O Si Si Si O Si Si Si Si O O O O O O Si O O O O O O O O O O Si Si Si O O Si O O Si O O O Si O O O Hf O O Hf O O O Hf O O Hf O Hf Hf O O O O Hf Hf Hf O O O Hf Hf O O O O O O O Hf Hf Hf Hf O O Hf Hf O O O O Hf O O Hf Hf O Hf O Hf O O O Hf O O O O O O Hf O O O O O Sm O O O Al O Al O O O Sm Sm Sm O Sm Sm O O O O", "tags": "01001011111001110110111010011010100000000111001001101010000100000110111021211212122221222112111221122222221111111222111112112112121212122222121111111111111111111111", "positions_angstrom": [[6.782, 2.084, 7.416], [10.301, 7.176, 12.44], [2.41, 1.189, 8.213], [6.141, 0.869, 5.176], [0.882, 5.97, 12.17], [6.708, 7.78, 6.445], [6.171, 6.934, 15.722], [10.447, 2.057, 10.825], [10.37, 5.084, 9.697], [7.204, 5.736, 15.364], [2.49, 3.117, 12.336], [4.824, 8.987, 5.297], [7.979, 6.825, 6.863], [4.941, 2.176, 11.884], [4.772, 6.038, 9.883], [1.102, 5.755, 10.577], [10.348, 5.186, 8.098], [2.401, 0.445, 9.653], [8.466, 7.493, 9.754], [9.706, 1.882, 7.819], [1.337, 1.293, 10.529], [8.356, 0.738, 14.311], [9.077, 5.998, 10.215], [5.014, 4.557, 7.613], [5.189, 0.808, 11.053], [10.426, 5.354, 6.483], [1.465, 5.712, 6.031], [2.029, 6.593, 14.72], [2.049, 9.394, 9.296], [2.702, 5.34, 8.309], [10.267, 3.542, 10.182], [10.083, 3.88, 5.926], [10.138, 2.111, 12.425], [9.359, 0.531, 8.653], [7.016, 2.098, 5.803], [4.957, 0.007, 5.904], [5.346, 5.989, 5.355], [6.513, 0.741, 8.273], [1.21, 9.049, 7.937], [5.143, 7.518, 5.964], [9.977, 2.309, 6.272], [9.452, 8.59, 10.494], [10.255, 9.72, 12.881], [3.181, 9.85, 15.983], [9.336, 6.486, 5.987], [7.905, 10.429, 8.292], [3.75, 0.343, 10.485], [2.366, 6.455, 7.182], [0.948, 1.643, 5.937], [9.968, 9.242, 19.519], [6.108, 1.137, 9.763], [7.331, 5.355, 7.052], [8.014, 8.314, 12.758], [8.602, 1.874, 5.463], [3.838, 3.612, 9.922], [1.222, 7.476, 7.727], [6.362, 3.542, 5.403], [3.753, 7.246, 6.828], [2.174, 0.802, 6.617], [5.385, 5.822, 11.406], [5.979, 4.816, 6.333], [10.334, 9.829, 8.212], [5.356, 10.391, 7.502], [4.13, 4.898, 8.93], [1.809, 9.721, 6.589], [4.408, 4.793, 12.195], [3.87, 3.399, 11.576], [3.577, 0.885, 5.797], [9.344, 1.037, 10.19], [6.816, 5.124, 11.298], [9.533, 8.556, 12.103], [8.545, 7.534, 8.182], [8.109, 5.336, 21.716], [6.283, 6.708, 19.906], [2.857, 6.455, 22.013], [1.124, 1.457, 17.861], [2.617, 3.859, 19.032], [9.859, 1.203, 22.014], [2.87, 1.478, 19.856], [8.107, 7.862, 21.524], [7.42, 4.707, 16.664], [4.607, 3.871, 23.113], [4.599, 2.614, 21.53], [6.358, 7.827, 23.476], [2.857, 1.206, 22.014], [9.697, 3.486, 15.465], [6.359, 6.453, 22.008], [4.606, 9.12, 23.111], [2.86, 5.021, 23.543], [2.776, 9.27, 19.66], [1.222, 9.466, 17.661], [1.104, 7.861, 21.527], [1.029, 2.75, 19.395], [2.868, 0.187, 18.227], [4.598, 2.915, 19.233], [6.36, 5.019, 23.536], [1.105, 2.612, 21.532], [8.105, 9.53, 17.896], [1.255, 9.713, 15.504], [6.358, 1.204, 22.013], [9.858, 2.576, 23.484], [2.855, 7.828, 23.482], [6.357, 10.268, 23.539], [2.858, 10.27, 23.54], [4.607, 0.089, 21.72], [8.107, 2.611, 21.528], [3.396, 6.992, 15.482], [8.212, 8.059, 19.432], [8.158, 2.744, 19.384], [1.064, 7.895, 19.377], [4.538, 8.137, 19.549], [0.904, 0.962, 14.524], [5.852, 10.115, 11.909], [1.107, 9.117, 23.111], [8.108, 9.116, 23.109], [9.858, 10.266, 23.541], [0.951, 6.676, 17.821], [4.58, 9.49, 17.992], [2.897, 6.72, 19.805], [6.361, 0.11, 18.166], [9.861, 6.789, 19.969], [8.108, 0.087, 21.722], [6.318, 5.64, 18.176], [4.689, 8.431, 16.208], [9.857, 7.825, 23.479], [9.902, 0.088, 18.062], [4.718, 7.039, 17.813], [8.109, 3.87, 23.109], [4.789, 4.328, 17.775], [9.857, 5.019, 23.538], [6.405, 1.47, 19.797], [1.108, 3.868, 23.116], [4.606, 1.484, 17.874], [6.357, 2.579, 23.481], [9.854, 9.943, 16.112], [1.108, 0.085, 21.721], [1.11, 5.334, 21.722], [2.856, 2.578, 23.486], [9.86, 6.453, 22.009], [4.599, 7.864, 21.526], [9.79, 1.417, 19.837], [4.607, 5.338, 21.721], [6.176, 9.811, 16.082], [6.624, 4.028, 19.393], [8.362, 5.603, 12.656], [7.986, 1.63, 17.651], [5.443, 7.192, 12.292], [7.016, 7.864, 10.258], [9.917, 0.776, 13.54], [9.856, 3.805, 18.751], [6.435, 8.501, 11.757], [6.998, 4.611, 14.22], [6.369, 9.227, 19.652], [8.619, 6.514, 15.047], [1.141, 3.272, 14.053], [8.062, 9.033, 15.218], [9.829, 5.371, 16.871], [1.536, 5.224, 15.509], [7.77, 2.608, 15.416], [2.909, 5.6, 17.58], [2.158, 6.266, 13.123], [10.503, 4.761, 12.782], [1.033, 7.862, 14.888], [8.083, 6.748, 17.948]]}, "notes_on_the_results": {"known_limit": "Where our DFT code holds a lanthanide's 4f shell in the core, it uses pslibrary's PAW files with an added f projector. That projector was set by agreement with VASP, so a repeat in VASP isn't wholly independent. "}, "run_times": ["melt and quench of 2 cells with the learned potential PET-MAD, 64 runs (164 atoms): 2,030 to 4,439 s each on 4 vCPUs (AMD EPYC, Intel Xeon).", "r²SCAN relaxation in our DFT code, 128 runs (164 atoms): 111 to 1,265 s each on 16 vCPUs (AMD EPYC, Intel Xeon).", "HSE06 single point in our DFT code, 4 runs (164 atoms): 467 to 897 s each on 16 vCPUs (AMD EPYC, Intel Xeon)."]}